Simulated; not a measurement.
{"formula": "CsBePO4", "space_group": "Pnma", "property": "electronic permittivity and Born charges", "method": {"name": "HSE06 perturbation theory, with the ions held, on the structure from r²SCAN", "program": "dft", "known_error": "In our tests of HSE06 on 19 crystals without moments, the electronic permittivity was typically 2% from the measured one, and at worst 35% too low."}, "notes": ["The indices and the reflectance, at normal incidence, hold well below the gap and above the vibrations, and the polarisability is by Clausius and Mossotti's relation. A single permittivity is a mean over directions, and the single index and the reflectance follow from the mean electronic permittivity. The principal indices are listed lowest first, and the birefringence is their spread.", "Tensors have x along a and y in the plane of a and b, and a Born tensor is that of the atom at its site's listed position, with a row for each direction of the field. An element's sites are numbered in the structure's order.", "The structure's stability wasn't tested in HSE06.", "The remaining notes are on the crystal's structure and ground state.", "The gap in r²SCAN is typically 20 to 30% too narrow, by our tests."], "structure": {"cell": {"a": 8.682, "b": 5.152, "c": 8.885}, "sites": [["Cs", "4c", 0.0069, 0.25, 0.1992], ["Be", "4c", 0.3243, 0.25, 0.911], ["P", "4c", 0.1841, 0.25, 0.583], ["O", "4c", 0.0093, 0.25, 0.5972], ["O", "4c", 0.2572, 0.25, 0.7394], ["O", "8d", 0.2394, 0.0077, 0.4973]], "relaxed_in": "r²SCAN", "starting_structure": "a measured one from the Crystallography Open Database"}, "values": {"electronic_permittivity": 2.56, "refractive_index": 1.6, "principal_refractive_indices": [1.599, 1.6, 1.602], "birefringence": 0.003, "reflectance_below_the_gap": 0.053, "electronic_polarisability_Å3_per_formula_unit": 8.11, "electronic_permittivity_tensor": [[2.57, 0, 0], [0, 2.56, 0], [0, 0, 2.56]], "born_charges_e": [{"site": "Cs", "mean": 1.38, "tensor": [[1.43, 0, -0.01], [0, 1.39, 0], [0.01, 0, 1.32]]}, {"site": "Be", "mean": 2.18, "tensor": [[2.1, 0, 0.22], [0, 2.22, 0], [0.04, 0, 2.22]]}, {"site": "P", "mean": 3.51, "tensor": [[3.5, 0, 0.25], [0, 3.5, 0], [0.05, 0, 3.53]]}, {"site": "O1", "mean": -1.76, "tensor": [[-2.78, 0, 0.07], [0, -1.29, 0], [0.08, 0, -1.2]]}, {"site": "O2", "mean": -1.79, "tensor": [[-1.49, 0, -0.82], [0, -1.27, 0], [-0.7, 0, -2.62]]}, {"site": "O3", "mean": -1.76, "tensor": [[-1.38, 0.1, 0.04], [0.13, -2.28, -0.6], [0.06, -0.6, -1.62]]}]}, "ground_state": {"method": "r²SCAN", "program": "dft", "energy_above_hull_meV_per_atom": 0, "magnetic_order": "none"}, "run_times": {"this_property": ["HSE06 single point (28 atoms, 12 k-points): 13 s on 16 vCPUs (AMD EPYC).", "HSE06 DFPT permittivity and Born charges with their ground state (28 atoms, 12 k-points, further k-points of its own for the field's response): 2.5 min on 16 vCPUs (AMD EPYC).", "Together these used 43 vCPU-minutes."]}}